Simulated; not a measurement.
{"formula": "LiTaO2", "space_group": "P6_3/mmc", "property": "lattice thermal conductivity", "of": {"temperature_K": 600}, "method": {"name": "the phonons' Boltzmann equation with three-phonon, four-phonon and isotope scattering, and wave-like tunnelling between branches, on forces from r²SCAN", "program": "The DFT code, phono3py 4.13 and FourPhonon 1.3, with our own scripts for the force constants", "known_error": "In our test of r²SCAN near 300 K on 7 crystals with such strongly damped phonons, it was typically a factor of 1.4 from the measured value, and mostly too low."}, "notes": ["The crystal is taken as perfectly ordered, and any mixing of its elements on one kind of site, as in a solid solution, would usually lower the conductivity, and greatly if their masses differ widely.", "The conductivity is a mean over directions, for the perfect lattice as it is at 0 K, whether or not that survives to this temperature.", "The force constants were fitted to the forces in 78 randomly displaced supercells, with Born charges found by perturbation theory with r²SCAN.", "The strongest bonds set the cubic forces' share, which says little of a loosely held atom.", "The carriers' medians are weighted by the heat that each mode carries, and that of the free path needn't be the product of the other two. These medians follow whichever modes still carry the heat, so more scattering can raise them.", "The carriers' speed along a direction is only its part that way, and the figures that name no direction are of the mean.", "Branches are counted from the lowest at each wavevector.", "The phonons' mesh has 1,445 wavevectors, and a listed mode's share of the heat is that of all its equivalent wavevectors together. The modes nearest Γ also stand for the longer waves that the mesh misses, so their shares, and those of the lowest frequencies, depend on the mesh. The four-phonon rates are sampled at random, so the lifetime and share of a mode that is scattered mostly that way can be far off.", "Tunnelling between branches is in the conductivity, and is left out of the shares of the heat and of the medians.", "The grains' walls are taken to scatter every phonon. The values by axis within one grain have the bulk crystal's tunnelling.", "Wavevectors q are in the reciprocal axes of the conventional cell.", "The values leave out spin–orbit coupling.", "The remaining notes are on the crystal's structure and ground state.", "The gap in r²SCAN is typically 20 to 30% too narrow, by our tests.", "With spin–orbit coupling a gap in r²SCAN is usually too narrow, so it needn't be nearer the real one than the gap without."], "caution": "Some of these results are doubtful; see the notes after them.", "values": {"conductivity_W_per_m_K": 11, "conductivity_by_axis_W_per_m_K": {"a": 15, "b": 15, "c": 3.3}, "isotopically_pure_conductivity_W_per_m_K": 11, "conductivity_in_100_nm_grains_W_per_m_K": 9.0, "conductivity_by_axis_within_one_100_nm_grain_W_per_m_K": {"a": 12, "b": 12, "c": 1.8}, "frequency_below_which_heat_is_carried_in_100_nm_grains_cm-1": {"50%": 165, "90%": 244}, "percent_of_heat_by_the_lowest_three_branches_in_100_nm_grains": 41, "lattice_thermal_diffusivity_mm2_per_s": 2.7, "isochoric_heat_capacity_MJ_per_m3_K": 4.05, "heat_carriers": {"median_free_path_nm": 15, "median_speed_km_per_s": 3.6, "median_lifetime_ps": 4.4, "percent_of_heat_capacity_that_carries_half_the_heat": 3.1}, "heat_carriers_along_the_best_direction": {"median_speed_km_per_s": 3.0, "median_lifetime_ps": 4.2, "percent_of_heat_capacity_that_carries_half_the_heat": 2.3}, "heat_carriers_along_the_worst_direction": {"median_speed_km_per_s": 3.4, "median_lifetime_ps": 18, "percent_of_heat_capacity_that_carries_half_the_heat": 0.05}, "frequency_below_which_heat_is_carried_cm-1": {"50%": 156, "90%": 232}, "percent_of_heat_by_frequency_cm-1": {"0 to 50": 10, "50 to 100": 17, "100 to 150": 20, "150 to 200": 27, "200 to 250": 18, "250 to 300": 2, "300 to 350": 1, "over 350": 5}, "percent_of_heat_by_branch": {"1": 8, "2": 12, "3": 25, "4": 15, "5": 17, "6": 18, "7 to 24": 6}, "modes_that_carry_the_most_heat": [{"branch": 3, "at": "q = (0, 0, 1/5)", "equivalent_wavevectors": 2, "frequency_cm-1": 33, "speed_km_per_s": 5.0, "lifetime_ps": 120, "percent_of_heat": 3.3}, {"branch": 3, "at": "q = (1/17, 0, 0)", "equivalent_wavevectors": 6, "frequency_cm-1": 55, "speed_km_per_s": 6.9, "lifetime_ps": 16, "percent_of_heat": 3.2}, {"branch": 3, "at": "q = (1/17, 0, 1/5)", "equivalent_wavevectors": 12, "frequency_cm-1": 59, "speed_km_per_s": 6.4, "lifetime_ps": 6.9, "percent_of_heat": 1.9}, {"branch": 1, "at": "q = (1/17, 0, 1/5)", "equivalent_wavevectors": 12, "frequency_cm-1": 36, "speed_km_per_s": 3.8, "lifetime_ps": 20, "percent_of_heat": 1.9}, {"branch": 2, "at": "q = (1/17, 0, 0)", "equivalent_wavevectors": 6, "frequency_cm-1": 34, "speed_km_per_s": 4.3, "lifetime_ps": 24, "percent_of_heat": 1.8}, {"branch": 5, "at": "q = (2/17, 1/17, 1/5)", "equivalent_wavevectors": 24, "frequency_cm-1": 140, "speed_km_per_s": 5.7, "lifetime_ps": 5.0, "percent_of_heat": 1.6}, {"branch": 2, "at": "q = (1/17, 0, 1/5)", "equivalent_wavevectors": 12, "frequency_cm-1": 38, "speed_km_per_s": 4.0, "lifetime_ps": 14, "percent_of_heat": 1.4}, {"branch": 3, "at": "q = (1/17, 0, 2/5)", "equivalent_wavevectors": 12, "frequency_cm-1": 55, "speed_km_per_s": 3.9, "lifetime_ps": 17, "percent_of_heat": 1.3}], "heat_capacity_weighted_anharmonic_linewidth_percent_of_frequency": 4.7, "that_linewidth_without_four_phonon_scattering_percent": 2.2, "cubic_forces_at_classical_thermal_displacements_percent_of_harmonic": 17, "four_phonon_percent_of_heat_carrying_phonons_scattering": 15, "tunnelling_percent_of_conductivity": 2}, "structure": {"cell": {"a": 2.891, "c": 10.48}, "sites": [["Li", "2a", 0, 0, 0], ["Ta", "2c", "1/3", "2/3", 0.25], ["O", "4f", "1/3", "2/3", 0.6227]], "relaxed_in": "r²SCAN", "starting_structure": "a calculated one from the Alexandria database"}, "ground_state": {"method": "r²SCAN", "program": "dft", "energy_above_hull_meV_per_atom": 0, "magnetic_order": "none"}, "notes_on_the_results": {"notes": ["The conductivity would be 22% higher without four-phonon scattering, and 2% lower in the relaxation-time approximation.", "Our own correction for the longest sound waves, which phono3py's mesh samples poorly, gives 6% of the conductivity.", "By the fitted force constants, the lowest optical mode at Γ is 54 cm⁻¹, moving the atoms mostly perpendicular to c, with 87% of its kinetic energy on Ta and 13% on O; and the lowest mode of the waves that double the cell, at A, is 38 cm⁻¹, moving the atoms mostly perpendicular to c, with 85% of its kinetic energy on Ta and 14% on O. Under 40 cm⁻¹ the fit can be off by tens of cm⁻¹, and can hide a weak instability.", "At 600 K its phonons are strongly damped. Heat then also shifts their frequencies, which is left out, and can change the value by a third or more.", "A separate calculation of its harmonic spectrum, by frozen waves, found no imaginary mode at its own wavevectors."]}, "run_times": {"this_property": ["Drawing of randomly displaced supercells: 1 s on 4 vCPUs (AMD EPYC).", "r²SCAN single point, 80 runs: from 6 s (24 atoms, 18 k-points) to 27 s (40 atoms, 12 k-points) on 4 vCPUs, summing to 19 min.", "r²SCAN single point, 2 runs (40 atoms, 24 k-points): 9 to 12 s each on 16 vCPUs (AMD EPYC).", "r²SCAN DFPT permittivity and Born charges with their ground state (8 atoms, 243 k-points, further k-points of its own for the field's response): 13 s on 4 vCPUs (AMD EPYC).", "phono3py and FourPhonon, phonon Boltzmann transport with three-phonon scattering and randomly sampled four-phonon processes, after a fit of force constants to given forces (8 atoms, 1,445 three-phonon q-points): 5.5 min on 16 vCPUs (AMD EPYC).", "Together these used 2.9 vCPU-hours."]}}